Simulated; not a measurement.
{"material": "amorphous SiO₂/largely crystalline HfO₂ with an oxide layer of 75% Sm and 25% Al", "family": "dipole layers between amorphous silica and largely crystalline hafnia", "design": {"dopant": "Sm", "codopant": "Al", "share": 25}, "added_cations_1e14_per_cm2": {"Al": 1.81, "Sm": 5.44}, "method": "Learned potentials made this structure. NEP89 quenched the two films, and PET-MAD relaxed them, and then, with every mass set to 25 u, melted the middle of the stack at 5000 K, held it at 3200 K for 4.5 ps, cooled it to 1400 K in 9 ps and then to 100 K, and relaxed it. r²SCAN in our DFT code at 500 eV (PAW, Γ point, dipole correction) then relaxed it for up to 12 steps, towards 0.12 eV/Å. Atoms tagged 0 stayed where the potentials put them, and those tagged 2 moved as one body. The undoped stacks' and crystalline oxides' values were calculated beforehand in our DFT code, with the same PAW files. A threshold shift is the vacuum step of a blank, which is the same stack with a layer of HfO₂, less this stack's. The learned potential is poor for open 4f shells, so it melted Y in place of Sm, and only the DFT relaxation tells the two apart. There Sm is trivalent, with its 4f electrons held in the core, so their levels are left out of the gap.", "check_against_measurements": "This method missed its check: for six elements, differences between mean shifts were 0.32 V off, where 0.25 was allowed and predicting no change gives 0.44. That supports a large change's direction, and not its size. The other quantities are unchecked. Measured with Al alone, in other stacks: +40 mV for each 10¹⁴/cm² (Suarez-Segovia et al., IEEE Electron Device Letters), and +0.12 V for 0.56 nm of its oxide (Zheng et al., IEEE Transactions on Electron Devices, 2022). No measured shift was compared for Sm.", "limits": "There is no silicon channel, gate metal or fixed charge, and the layer was put at the interface by hand. The potentials have no explicit long-range electrostatics. PET-MAD's energies favour large dipoles more than r²SCAN's do, so it probably exaggerates differences between layers. The slab's free faces can set its gap. The melt's height is fixed by an assumed volume for each oxide, which the added thickness mostly repeats.", "note": "This is one small glass. Its step scatters from glass to glass by 0.6 to 1.2 V, depending on the layer, so only the mean of many is a prediction. A state's shares are as our DFT code divides it among the atoms, and another division would give other shares.", "caution": "Some of these results are doubtful; see the notes after them.", "zero_of_the_shifts": "The blank only adds HfO₂ to HfO₂, which should shift nothing, yet its vacuum step lies 0.26 ± 0.05 V from that of the stack with no layer, for an unknown cause. So the zero of these shifts is unsure by about that much, and those from the blank were mostly more negative than the measured ones.", "threshold_shift_of_all_cells_V": {"mean": -0.41, "standard_error": 0.08, "cells": 128, "mean_from_the_stack_with_no_layer": -0.145}, "r2SCAN": {"vacuum_step_hafnia_less_silica_eV": -1.606, "slab_gap_eV": 4.183, "highest_filled_state_shares": {"O": 0.96, "Si": 0.01, "Hf": 0.02, "Sm": 0.01, "Al": 0.0}, "lowest_empty_state_shares": {"O": 0.4, "Si": 0.0, "Hf": 0.6, "Sm": 0.0, "Al": 0.0}, "threshold_shift_V": -0.78, "largest_force_left_eV_per_angstrom": 0.145, "dopants": {"Al": {"effective_coordination_number": 4.45, "oxygen_bond_angstrom": 1.835, "share_of_its_oxygens_on_Si": 0.33, "share_of_its_oxygens_on_Hf": 0.56}, "Sm": {"effective_coordination_number": 5.59, "oxygen_bond_angstrom": 2.352, "share_of_its_oxygens_on_Si": 0.24, "share_of_its_oxygens_on_Hf": 0.68}}, "Si_O_Si_bridges": 44, "oxygens_on_one_Si": 9, "O_O_bonds": 0}, "structure_from_the_learned_potentials": {"cell_angstrom": [10.5, 10.5, 29.0], "elements": "O Si Si Si O O O Si O O O Si Si O Si O Si Si Si O Si O O Si O O O Si Si O O O O O Si O O Si O O Si O O O O Si O O Si O O O O Si O Si O O O Si Si O O Si O O O O O O O O Hf O O Hf O O O O Hf O O Hf Hf O Hf O O O Hf O Hf O O O O O Hf O Hf O O O Hf O O Hf O O Hf Hf O O Hf O O O O Hf Hf O O O O Hf O Hf O O Hf O O O Hf O O O Hf O Hf O O Hf Sm O Sm O Sm O O O Al Al O O Sm O Sm Sm O O O O", "tags": "11100011111001000110111001011001110001011000001100101011000001110010000121212211121221122211111221212111221211112122221122111122221211222222112111111111111111111111", "positions_angstrom": [[5.848, 4.383, 11.808], [4.225, 4.358, 11.376], [6.337, 7.459, 9.119], [1.159, 3.825, 5.902], [6.919, 7.622, 5.918], [6.469, 1.469, 6.14], [10.171, 4.027, 9.785], [9.022, 3.41, 10.777], [9.557, 0.167, 13.052], [7.746, 0.253, 11.087], [3.175, 2.378, 14.647], [8.874, 3.632, 6.228], [10.361, 4.846, 8.403], [7.366, 1.366, 13.572], [3.841, 4.795, 5.706], [1.033, 4.197, 7.489], [7.846, 0.888, 6.817], [7.23, 1.148, 9.842], [4.686, 10.061, 9.828], [4.77, 3.497, 5.307], [7.035, 5.565, 11.638], [0.191, 0.714, 10.528], [3.834, 0.778, 16.718], [8.081, 8.376, 6.802], [1.217, 0.791, 8.139], [8.432, 4.734, 11.529], [1.856, 8.238, 7.32], [2.679, 1.157, 15.641], [0.815, 10.26, 9.384], [8.982, 2.022, 6.521], [10.392, 9.069, 8.772], [3.593, 5.727, 11.863], [5.488, 8.639, 9.844], [2.416, 10.16, 14.918], [2.26, 1.358, 7.036], [3.602, 4.779, 7.305], [3.718, 9.927, 8.53], [7.913, 0.072, 12.69], [2.317, 4.683, 5.114], [7.76, 2.675, 10.04], [2.361, 3.073, 13.396], [7.567, 8.204, 8.361], [1.594, 2.268, 5.888], [10.159, 4.002, 5.276], [4.715, 6.122, 5.385], [6.066, 3.047, 6.19], [3.582, 3.185, 12.299], [5.626, 0.888, 9.747], [0.318, 7.854, 7.795], [0.245, 6.421, 8.569], [1.851, 9.276, 10.193], [8.157, 9.908, 6.261], [1.278, 2.009, 12.885], [4.162, 3.597, 8.248], [9.614, 2.451, 11.901], [2.541, 9.459, 11.652], [7.372, 3.883, 5.666], [3.384, 2.216, 7.849], [7.768, 0.681, 8.402], [3.17, 9.232, 7.153], [5.41, 7.195, 6.394], [4.089, 3.989, 9.806], [6.767, 6.424, 10.296], [0.127, 1.107, 12.134], [5.585, 6.609, 7.909], [2.811, 0.039, 6.26], [3.87, 10.305, 11.217], [9.612, 7.793, 6.675], [8.996, 4.578, 7.55], [4.389, 8.449, 6.462], [5.712, 3.369, 7.762], [3.036, 8.24, 12.553], [4.237, 0.023, 23.458], [1.279, 1.662, 16.246], [5.71, 0.024, 22.073], [2.772, 0.048, 19.755], [2.945, 8.781, 23.83], [8.23, 7.023, 21.878], [1.166, 3.43, 18.394], [9.371, 10.144, 18.23], [7.795, 0.952, 15.504], [8.233, 3.524, 21.879], [9.368, 1.9, 19.439], [4.238, 3.524, 23.46], [6.822, 5.277, 22.364], [10.016, 7.268, 18.49], [2.576, 6.521, 13.461], [5.705, 7.025, 22.07], [0.138, 1.773, 23.881], [0.138, 8.775, 23.883], [0.281, 1.386, 17.964], [9.606, 5.08, 19.668], [8.193, 3.545, 19.753], [7.273, 8.742, 20.179], [7.582, 3.718, 17.87], [2.984, 0.025, 21.872], [5.385, 8.773, 23.886], [1.876, 8.719, 20.322], [9.489, 3.524, 23.461], [5.678, 5.394, 15.332], [1.571, 5.278, 22.358], [1.575, 1.69, 20.227], [5.123, 8.149, 16.514], [6.327, 2.148, 15.883], [1.575, 1.776, 22.357], [0.454, 7.027, 22.068], [10.13, 4.886, 16.641], [6.825, 1.774, 22.366], [7.749, 9.552, 16.028], [6.503, 0.062, 18.339], [5.875, 8.576, 18.296], [8.334, 6.824, 19.713], [5.709, 3.525, 22.073], [7.107, 5.306, 20.245], [1.574, 8.776, 22.356], [0.458, 0.026, 22.067], [0.136, 5.275, 23.883], [5.383, 5.275, 23.886], [2.036, 5.336, 20.109], [2.781, 3.335, 19.622], [9.487, 7.025, 23.46], [8.236, 0.018, 21.88], [4.055, 3.921, 18.151], [7.523, 7.425, 17.966], [2.251, 6.772, 17.931], [8.039, 0.229, 19.651], [2.982, 3.526, 21.876], [9.492, 0.022, 23.459], [8.196, 5.277, 23.834], [8.198, 1.776, 23.835], [9.293, 8.455, 16.922], [2.942, 5.28, 23.829], [3.926, 9.102, 18.852], [8.738, 7.127, 15.439], [6.823, 8.774, 22.363], [2.978, 7.034, 21.874], [0.457, 3.527, 22.068], [2.946, 1.777, 23.829], [4.234, 7.026, 23.458], [5.386, 1.774, 23.886], [0.596, 5.453, 18.344], [1.598, 10.378, 18.162], [8.196, 8.774, 23.836], [3.091, 7.183, 19.747], [4.35, 5.845, 16.906], [6.929, 1.912, 20.208], [6.762, 7.688, 14.744], [8.367, 4.038, 14.868], [5.368, 2.053, 17.893], [1.307, 10.076, 12.567], [4.89, 6.8, 18.975], [1.71, 4.556, 13.737], [8.759, 3.708, 16.554], [1.009, 9.171, 14.154], [7.272, 9.248, 13.29], [0.407, 8.918, 15.843], [6.36, 3.773, 14.21], [9.197, 1.951, 16.55], [9.858, 5.638, 14.467], [2.804, 8.887, 16.716], [3.093, 6.9, 15.303], [7.143, 6.237, 13.079], [0.754, 7.377, 13.685], [4.013, 1.651, 19.567]]}, "structure_after_r2SCAN": {"cell_angstrom": [10.5, 10.5, 29.0], "elements": "O Si Si Si O O O Si O O O Si Si O Si O Si Si Si O Si O O Si O O O Si Si O O O O O Si O O Si O O Si O O O O Si O O Si O O O O Si O Si O O O Si Si O O Si O O O O O O O O Hf O O Hf O O O O Hf O O Hf Hf O Hf O O O Hf O Hf O O O O O Hf O Hf O O O Hf O O Hf O O Hf Hf O O Hf O O O O Hf Hf O O O O Hf O Hf O O Hf O O O Hf O O O Hf O Hf O O Hf Sm O Sm O Sm O O O Al Al O O Sm O Sm Sm O O O O", "tags": "11100011111001000110111001011001110001011000001100101011000001110010000121212211121221122211111221212111221211112122221122111122221211222222112111111111111111111111", "positions_angstrom": [[5.686, 4.64, 11.704], [4.066, 4.594, 11.291], [6.325, 7.491, 9.093], [1.159, 3.825, 5.902], [6.919, 7.622, 5.918], [6.469, 1.469, 6.14], [10.139, 4.06, 9.808], [8.971, 3.422, 10.767], [9.576, 0.133, 13.006], [7.77, 0.33, 11.057], [2.767, 2.635, 14.606], [8.874, 3.632, 6.228], [10.361, 4.846, 8.403], [7.296, 1.295, 13.559], [3.841, 4.795, 5.706], [1.033, 4.197, 7.489], [7.846, 0.888, 6.817], [7.22, 1.191, 9.814], [4.694, 10.093, 9.807], [4.77, 3.497, 5.307], [7.002, 5.632, 11.565], [0.043, 0.755, 10.391], [3.236, 0.94, 16.61], [8.081, 8.376, 6.802], [1.217, 0.791, 8.139], [8.364, 4.723, 11.562], [1.856, 8.238, 7.32], [2.119, 1.414, 15.538], [0.781, 10.28, 9.347], [8.982, 2.022, 6.521], [10.392, 9.069, 8.772], [3.268, 5.913, 11.62], [5.485, 8.661, 9.844], [1.739, 10.497, 14.758], [2.26, 1.358, 7.036], [3.602, 4.779, 7.305], [3.718, 9.927, 8.53], [7.888, 0.064, 12.646], [2.317, 4.683, 5.114], [7.706, 2.737, 9.996], [2.152, 3.298, 13.237], [7.567, 8.204, 8.361], [1.594, 2.268, 5.888], [10.159, 4.002, 5.276], [4.715, 6.122, 5.385], [6.066, 3.047, 6.19], [3.596, 3.482, 12.419], [5.624, 0.924, 9.711], [0.318, 7.854, 7.795], [0.245, 6.421, 8.569], [1.858, 9.351, 10.148], [8.157, 9.908, 6.261], [1.314, 2.178, 12.478], [4.162, 3.597, 8.248], [9.506, 2.418, 11.885], [2.528, 9.59, 11.604], [7.372, 3.883, 5.666], [3.384, 2.216, 7.849], [7.768, 0.681, 8.402], [3.17, 9.232, 7.153], [5.41, 7.195, 6.394], [3.994, 3.994, 9.795], [6.836, 6.453, 10.208], [0.129, 1.148, 11.982], [5.585, 6.609, 7.909], [2.811, 0.039, 6.26], [3.88, 10.399, 11.185], [9.612, 7.793, 6.675], [8.996, 4.578, 7.55], [4.389, 8.449, 6.462], [5.712, 3.369, 7.762], [2.994, 8.404, 12.554], [3.621, 0.184, 23.212], [0.749, 2.007, 16.118], [5.094, 0.185, 21.827], [2.173, 0.206, 19.511], [2.329, 8.942, 23.584], [7.614, 7.183, 21.633], [0.542, 3.615, 18.229], [8.769, 10.313, 17.984], [7.281, 1.012, 15.526], [7.617, 3.684, 21.634], [8.762, 2.064, 19.26], [3.621, 3.685, 23.215], [6.206, 5.437, 22.118], [9.425, 7.431, 18.307], [2.099, 6.732, 13.215], [5.089, 7.186, 21.825], [-0.478, 1.934, 23.635], [-0.478, 8.936, 23.637], [-0.266, 1.607, 17.818], [8.989, 5.228, 19.43], [7.597, 3.712, 19.518], [6.665, 8.902, 19.938], [6.965, 3.861, 17.627], [2.368, 0.186, 21.626], [4.769, 8.933, 23.64], [1.261, 8.887, 20.078], [8.873, 3.684, 23.215], [5.077, 5.538, 14.944], [0.955, 5.439, 22.113], [0.929, 1.833, 19.965], [4.542, 8.285, 16.302], [5.711, 2.107, 15.668], [0.959, 1.937, 22.112], [-0.163, 7.188, 21.822], [9.543, 5.035, 16.444], [6.209, 1.935, 22.12], [7.167, 9.58, 15.842], [5.99, 0.2, 18.061], [5.294, 8.722, 18.075], [7.727, 6.969, 19.484], [5.093, 3.686, 21.828], [6.49, 5.453, 20.007], [0.958, 8.937, 22.11], [-0.158, 0.186, 21.821], [-0.48, 5.436, 23.638], [4.767, 5.436, 23.641], [1.415, 5.511, 19.904], [2.16, 3.511, 19.432], [8.871, 7.185, 23.214], [7.619, 0.179, 21.634], [3.42, 4.093, 17.994], [6.912, 7.527, 17.75], [1.643, 6.919, 17.72], [7.466, 0.38, 19.414], [2.366, 3.687, 21.631], [8.876, 0.183, 23.214], [7.58, 5.437, 23.588], [7.582, 1.937, 23.589], [8.76, 8.568, 16.71], [2.326, 5.441, 23.584], [3.362, 9.281, 18.656], [8.209, 7.204, 15.32], [6.207, 8.935, 22.118], [2.362, 7.194, 21.628], [-0.159, 3.687, 21.822], [2.33, 1.938, 23.583], [3.618, 7.187, 23.213], [4.77, 1.935, 23.64], [-0.011, 5.614, 18.105], [0.982, 10.55, 17.934], [7.58, 8.934, 23.591], [2.486, 7.352, 19.514], [3.771, 5.972, 16.661], [6.309, 2.07, 19.945], [6.227, 7.806, 14.529], [7.748, 4.106, 14.667], [4.843, 2.251, 17.802], [1.254, 10.276, 12.374], [4.296, 6.977, 18.783], [1.388, 4.72, 13.438], [8.194, 3.876, 16.334], [0.368, 9.473, 13.876], [7.221, 9.205, 13.063], [-0.196, 9.072, 15.57], [5.654, 3.683, 14.03], [8.656, 2.131, 16.445], [9.193, 5.772, 14.044], [2.203, 9.059, 16.46], [2.47, 7.026, 15.083], [7.198, 6.404, 12.936], [0.345, 7.691, 13.296], [3.388, 1.832, 19.449]]}, "notes_on_the_results": {"known_limit": "Where our DFT code holds a lanthanide's 4f shell in the core, it uses pslibrary's PAW files with an added f projector. That projector was set by agreement with VASP, so a repeat in VASP isn't wholly independent. "}, "run_times": ["melt and quench of 2 cells with the learned potential PET-MAD, 64 runs (164 atoms): 2,030 to 4,439 s each on 4 vCPUs (AMD EPYC, Intel Xeon).", "r²SCAN relaxation in our DFT code, 128 runs (164 atoms): 111 to 1,265 s each on 16 vCPUs (AMD EPYC, Intel Xeon).", "HSE06 single point in our DFT code, 4 runs (164 atoms): 467 to 897 s each on 16 vCPUs (AMD EPYC, Intel Xeon)."]}